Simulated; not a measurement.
{"property": "adsorption energy", "adsorbate": "benzaldehyde", "adsorbate_name": "benzaldehyde", "adsorbate_formula": "C7H6O", "surface": "Mo(110), with half a layer of O in threefold hollows (2×1)", "series": ["Adsorption of aldehydes and ketones on Mo(110), with half a layer of O in threefold hollows (2×1), changing the groups on the carbonyl", "Adsorption of substituted benzenes on Mo(110), with half a layer of O in threefold hollows (2×1), changing the substituent", "Adsorption of benzaldehyde on metals with adsorbed O, changing the metal, with its usual cover of O", "Adsorption of benzaldehyde on the metals, nitrides and oxides that meet in selective deposition, changing the surface"], "definition": "The energy of the slab with one adsorbate, less those of the relaxed clean slab and the free adsorbate, so that a negative one means binding. It has no zero-point, thermal or spin–orbit term.", "method": "Plane-wave PAW DFT, with a dipole correction and Gaussian smearing of 0.2 eV, extrapolated to none. r²SCAN+rVV10 relaxed the slabs at a cutoff of 570 eV with a Γ-centred 3×3 mesh. rev-vdW-DF2 and vdW-DF2 each relaxed the lowest structure and its references again, with no search of its own (so a looser form may be lower in it) and with the slab scaled to its own lattice, at 510 eV (570 for vdW-DF2). The free adsorbate is in a box, at Γ with 0.01 eV of smearing, relaxed from a conformer that the learned potential OrbMol chose. The DFT code's cutoffs are the middle of a smooth edge, and its single points have its search for lower electronic states. The slab's runs have no spin.", "slab": "The slab was cut from the bulk crystal, with 4 atomic layers. The lowest 2 are held at the bulk's places. Its cell has 64 Mo and 8 O, and one adsorbate on one side, which is 0.89 per nm².", "search": "The learned potential PET-MAD with D3 and another learned potential proposed poses from 240 starts and 64 further moves. DFT took a few steps in 10 trials, and went on to relax 4. The search was for the whole molecule, and didn't look for its reactions, whose products may lie much lower. Starts were put in contact, so a barrier may lie between the gas and a structure here.", "known_errors": "This sort of face wasn't checked against measurements. On others r²SCAN+rVV10 mostly bound small adsorbates too strongly, with mean errors of 23% for atoms, radicals and CO on bare metals, 31% for other molecules there and 41% on bare conducting compounds. Against the RPA on its own structures, on Cu, Ru, Mo and TiN, r²SCAN+rVV10 bound molecules more strongly by 0.42 eV on average (44%, in 38 cases), and atoms and radicals by 0.45 eV (12%, in 17). rev-vdW-DF2 did so by 21% and 13%. In 70 random cases, two searches that were at least as thorough as this one differed by over 0.05 eV in five (by up to 1.2 eV, or about 50%), and in a sixth only one of them found a minimum with the molecule whole. So a lower structure is missed in a few per cent or more. In 25 cases, 1.3 to 2 times the area moved the energy by 0.02 eV on average (1%), and 0.19 at most. On ten metallic faces two more held layers moved CO's and O's energies by 0.06 eV on average (2%), and by 0.13 at most.", "notes": ["The pattern of O is borrowed from W(110)."], "adsorption_energy_eV": {"r²SCAN+rVV10": -1.75, "rev-vdW-DF2": -1.49, "vdW-DF2": -0.87}, "agreement": "The 3 functionals agree on the sign. They span 0.88 eV, or 50% of r²SCAN+rVV10's value.", "log10_of_the_desorption_rate_per_s": {"about": "Only an estimate, which takes the binding energy for the barrier. Its prefactor of 1e16 per second is assumed, and could be off by two or three powers of ten. Each 0.1 eV of error in the energy is about another, and r²SCAN+rVV10 mostly binds too strongly, so the true rate is probably higher, and may lie outside the range. A reaction may come first.", "150 °C": {"r²SCAN+rVV10": -5, "range_over_the_functionals": [-5, 6]}, "300 °C": {"r²SCAN+rVV10": 1, "range_over_the_functionals": [1, 8]}}, "in_r²SCAN+rVV10": {"geometry": {"about": "A bond here is a distance within 0.4 Å of the sum of two covalent radii, or 0.3 Å with H.", "binding": "Its O is bonded to 2 Mo of the surface; 1 of its C is bonded to 1 Mo of the surface.", "bonds_to_the_surface": {"adsorbate O (which had bonds to 1 C) to surface Mo (which had 1 O among its neighbours)": {"ang": [2.1], "bond_index_ICOBI": [0.45]}, "adsorbate C (which had bonds to 1 C, 1 H and 1 O) to surface Mo (which had 1 O among its neighbours)": {"ang": [2.25], "bond_index_ICOBI": [0.56]}, "adsorbate O (which had bonds to 1 C) to surface Mo (which had 2 O among its neighbours)": {"ang": [2.18], "bond_index_ICOBI": [0.35]}}, "height_of_its_lowest_O_over_the_outermost_O_ang": 0.6, "its_most_changed_bonds_free_and_adsorbed_ang": {"C–O": [[1.209, 1.406]], "C–H": [[1.113, 1.091], [1.083, 1.084], [1.083, 1.084], [1.083, 1.082]], "C–C": [[1.395, 1.413], [1.473, 1.479], [1.384, 1.388], [1.394, 1.391]]}, "angles_free_and_adsorbed_deg": {"at its bonded C": [[114.3, 120.8, 124.9], [109.3, 112.2, 118.7]]}, "largest_move_in_the_slab_but_for_H_ang": {"O": 0.19}, "shortest_distance_to_its_periodic_images_ang": 5.83}, "parts_of_the_energy_eV": {"straining_the_slab": 0.33, "straining_the_adsorbate": 1.83, "between_its_periodic_images_without_the_slab": -0.01, "joining_the_two_in_those_shapes": -3.9}, "rVV10's_term_within_the_whole_eV": -0.67, "bader_charges_e": {"net_on_the_adsorbate's_atoms": -0.68, "at_its_closest_bonds_before_and_after": {"adsorbate C (which had bonds to 1 C, 1 H and 1 O)": [1.07, 0.27], "surface Mo (which had 1 O among its neighbours)": [0.37, 0.69], "adsorbate O (which had bonds to 1 C)": [-1.16, -1.11], "surface Mo (which had 2 O among its neighbours)": [0.62, 0.84]}}, "dipole_of_the_free_adsorbate_debye": 3.53, "work_function_clean_and_covered_eV": [5.17, 4.77], "d_band_centre_of_the_clean_site_from_the_fermi_level_eV": {"Mo": -0.37}, "other_relaxed_structures": [{"binding": "Its O is bonded to 2 Mo of the surface; 1 of its C is bonded to 1 Mo of the surface.", "closest_bonds": ["adsorbate O (which had bonds to 1 C) to surface Mo (which had 1 O among its neighbours), 2.08 Å", "adsorbate O (which had bonds to 1 C) to surface Mo (which had 2 O among its neighbours), 2.23 Å"], "energy_from_the_same_zero_eV": -1.65}, {"binding": "Its O is bonded to 2 Mo of the surface.", "closest_bonds": ["adsorbate O (which had bonds to 1 C) to surface Mo (which had 1 O among its neighbours), 2.23 Å", "adsorbate O (which had bonds to 1 C) to surface Mo (which had 2 O among its neighbours), 2.29 Å"], "energy_from_the_same_zero_eV": -1.39}], "structure": {"about": "In Å, from the slab's nearest atom, with z along the outward normal.", "cell_ang": [[10.891, 0.0, 0.0], [-3.63, 10.268, 0.0], [0.0, 0.0, 29.0]], "adsorbate": ["O -1.25 0.35 1.65", "C -1.05 1.71 1.95", "C -2.07 2.41 2.76", "C -3.15 1.77 3.38", "C -4.09 2.51 4.09", "C -3.98 3.89 4.19", "C -2.88 4.54 3.63", "C -1.93 3.81 2.93", "H -0.04 1.84 2.35", "H -3.24 0.70 3.30", "H -4.92 2.00 4.56", "H -4.73 4.46 4.72", "H -2.76 5.61 3.74", "H -1.03 4.30 2.57"], "nearest_atoms_of_the_slab": ["Mo 0.00 0.00 0.00", "Mo -2.60 0.00 -0.03", "O 1.49 0.94 1.08", "Mo -0.91 2.71 -0.05", "O 0.67 3.60 1.08", "O -0.40 6.09 1.02", "O -4.11 0.92 1.01", "O -3.14 -1.69 1.06", "Mo -1.81 5.18 -0.11", "Mo -3.53 2.58 -0.07", "Mo 1.94 2.56 -0.08", "O -4.96 3.51 1.03", "Mo -1.71 -2.59 -0.07", "Mo 1.04 5.15 -0.11"]}}, "as_the_other_functionals_relaxed_it": {"rev-vdW-DF2": {"lattice_longer_by_percent": 0.1, "bond_from_its_O_to_Mo_ang": 2.1}, "vdW-DF2": {"lattice_longer_by_percent": 2.7, "bond_from_its_O_to_Mo_ang": 2.13}}, "orbital_levels_from_the_vacuum_eV": {"about": "An empty level within 1.2 eV of the vacuum is left out.", "r²SCAN+rVV10": {"free_adsorbate": {"highest_filled": -6.21, "lowest_empty": -2.72}}}, "runs_below": "They are those on the slab with its adsorbate, and any that ran out of memory. The references' had like inputs, and are left out with their warnings. The first steps were stopped after six on purpose, which the DFT code can call a failure.", "run_times": ["relaxations with a learned potential, and not DFT (86 atoms): 41 s on one shared H100.", "search for poses with the learned potential PET-MAD-S 1.6.0 and D3 (86 atoms): 758 s on 16 vCPUs (Intel Xeon).", "r²SCAN+rVV10 first steps from several poses in the DFT code, 3 runs (86 atoms): 765 to 1,743 s each on 8 vCPUs (AMD EPYC).", "r²SCAN+rVV10 relaxation, 4 runs (86 atoms): 901 to 1,696 s each on 8 vCPUs (AMD EPYC).", "r²SCAN+rVV10 single point, 3 runs (86 atoms): 195 to 321 s each on 16 vCPUs (AMD EPYC).", "run in the DFT code that needed more memory, 2 runs: 160 to 353 s each on 8 vCPUs (AMD EPYC).", "rev-vdW-DF2 relaxation (86 atoms): 1,783 s on 8 vCPUs (AMD EPYC).", "rev-vdW-DF2 single point (86 atoms): 87 s on 16 vCPUs (AMD EPYC).", "vdW-DF2 relaxation (86 atoms): 907 s on 16 vCPUs (AMD EPYC).", "vdW-DF2 single point (86 atoms): 93 s on 16 vCPUs (AMD EPYC)."]}